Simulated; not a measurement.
{"formula": "V2RuGe", "space_group": "Ama2", "property": "plasma frequency and Fermi velocity", "method": {"name": "r²SCAN", "program": "The DFT code and BoltzTraP2 26.3.1", "known_error": "In our tests on 28 metals, its plasma frequencies missed the measured ones by 13% in the median and were mostly too high, most of all in the magnets Fe and FeSn, at 1.7 and 2.6 times the measured."}, "notes": ["BoltzTraP2 interpolated the bands from 533 irreducible k-points. The sums over the Fermi surface are at 300 K, without spin–orbit coupling. The plasma frequency is Drude's, unscreened. All electrons are taken to have one mean free path λ, which isn't calculated. Correlations that make electrons heavier are left out.", "These are the figures of the magnetic order that is given, and can change much with that order."], "caution": "The crystal's structure or ground state is in some doubt; see the notes after the results.", "structure": {"cell": {"a": 4.673, "b": 6.759, "c": 6.72}, "sites": [["V", "4a", 0, 0, 0], ["V", "4b", 0.25, 0.1169, 0.3761], ["Ru", "4b", 0.25, 0.3686, 0.1237], ["Ge", "4b", 0.25, 0.251, 0.7464]], "relaxed_in": "r²SCAN", "starting_structure": "a calculated one, made by putting other elements into a structure from the Materials Project or the Crystallography Open Database and relaxing it with the learned potential PET-OMat"}, "values": {"plasma_frequency_eV": 4.05, "rms_fermi_velocity_1e5_m_per_s": 3.91, "resistivity_times_mean_free_path_1e-16_ohm_m2": 12.0, "lowest_plasma_frequency_eV": 3.54, "highest_plasma_frequency_eV": 4.32, "resistivity_times_mean_free_path_along_best_axis_1e-16_ohm_m2": 10.4, "resistivity_times_mean_free_path_along_worst_axis_1e-16_ohm_m2": 16.4}, "ground_state": {"method": "r²SCAN", "program": "dft", "energy_above_hull_meV_per_atom": 14, "magnetic_order": "antiferromagnetic", "kind_of_order_is_decided_in_this_method": false}, "notes_on_the_results": {"notes": ["The plasma frequency is 4.32 eV along c, 4.26 along b and 3.54 along a, with a root mean square of 4.05. On their own k-mesh, these sums have 0.55 states per eV and atom at the Fermi level.", "The resistivity times λ is 10.4 × 10⁻¹⁶ Ω m² along c, 10.6 along b and 16.4 along a, with a harmonic mean of 12.0.", "The remaining notes are on the crystal's structure and ground state.", "The magnetic order is undecided, since the lowest states are too close to rank with confidence. DFT often gives a metal weak moments that the real one lacks, so this one's may not be real."]}, "run_times": {"this_property": ["r²SCAN single point with band energies, 3 runs (8 atoms, 864 k-points, spin-polarised): from 34 s (bands at 196 k-points) to 53 s (bands at 533 k-points) on 16 vCPUs (AMD EPYC), summing to 2.1 min.", "BoltzTraP2, band interpolation and Boltzmann transport, 2 runs (8 atoms, 12 bands): 7 s (196 irreducible k-points) and 7 s (533 irreducible k-points) on 4 vCPUs (AMD EPYC).", "Together these used 35 vCPU-minutes."]}}